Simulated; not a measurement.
{"formula": "Rb2HgPtBr6", "space_group": "Fm-3m", "property": "band gap", "method": {"name": "HSE06, without phonons or spin–orbit coupling, but for the values that name the coupling", "program": "dft", "known_error": "In our tests HSE06 closed several narrow gaps, of up to 0.3 eV, and an optical one of 0.75 eV. A zero can also be false where the real crystal has a lower symmetry."}, "notes": ["The calculation keeps the crystal's symmetry, so it could miss a gap that needs orbitals or charges to order, or atoms to pair."], "caution": "The crystal's structure or ground state is in some doubt; see the notes after the results.", "values": {"band_gap_eV": 0.0, "band_gap_with_spin_orbit_eV": 0.0}, "structure": {"cell": {"a": 10.815}, "sites": [["Rb", "8c", 0.25, 0.25, 0.25], ["Hg", "4a", 0, 0, 0], ["Pt", "4b", 0.5, 0.5, 0.5], ["Br", "24e", 0.2661, 0, 0]], "relaxed_in": "r²SCAN+rVV10", "starting_structure": "a calculated one from the Alexandria database"}, "ground_state": {"method": "r²SCAN+rVV10", "program": "dft", "energy_above_hull_meV_per_atom": 77, "band_gap_eV": 0.0, "band_gap_with_spin_orbit_eV": 0.0, "magnetic_order": "none"}, "notes_on_the_results": {"notes": ["The valence and conduction bands overlap, by at least 0.14 eV.", "When HSE06 is made self-consistent with spin–orbit coupling, any gap is still under 0.05 eV.", "The remaining notes are on the crystal's structure and ground state.", "The ground state's bands, in r²SCAN+rVV10, touch or overlap only slightly, and that functional can close a real gap."]}, "run_times": {"this_property": ["HSE06 single point with band energies (10 atoms, 4×4×4 k-mesh, bands at 1 k-point): 20 s on 16 vCPUs (Intel Xeon).", "HSE06 single point (10 atoms, 4×4×4 k-mesh): 19 s on 16 vCPUs (Intel Xeon).", "HSE06+SOC single point with band energies (10 atoms, 4×4×4 k-mesh, bands at 1 k-point): 1.8 min on 32 vCPUs (Intel Xeon).", "Together these used 67 vCPU-minutes."]}}